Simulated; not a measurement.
{"formula": "InAlAs2", "space_group": "R3m", "property": "surface energy and band edges", "of": {"face": "(0 0 0 1)", "terminations": ["As, with Al at 0.74 Å beneath it as cut", "In, with As at 0.98 Å beneath it as cut"]}, "method": {"name": "r²SCAN+rVV10 on a slab", "program": "dft"}, "notes": ["The cut breaks 6.7 In–As (2.63 Å) bonds per nm², for the two new faces together.", "The slab's two sides differ, so its energy and stress are their means, and any pair of numbers is in the order of the terminations.", "The slab is bare and stoichiometric. A learned potential (PET-OMat) chose its cut."], "caution": "Some of these results are doubtful; see the notes after them.", "values": {"mean_surface_energy_J_per_m2": null, "ionisation_energy_eV": null, "electron_affinity_eV": null}, "structure": {"cell": {"a": 4.149, "c": 20.368}, "sites": [["In", "3a", 0, 0, 0], ["Al", "3a", 0, 0, 0.4989], ["As", "3a", 0, 0, 0.1293], ["As", "3a", 0, 0, 0.6186]], "relaxed_in": "r²SCAN+rVV10", "starting_structure": "a guess, made by putting other elements into another crystal's structure, and relaxing or resizing it with learned potentials", "slab": {"atoms": 24, "thickness_A": 20.4, "surface_cell": {"a": 4.15, "b": 7.19, "gamma": 90.0}}}, "ground_state": {"method": "r²SCAN+rVV10", "program": "dft", "energy_above_hull_meV_per_atom": 25, "magnetic_order": "none"}, "notes_on_the_results": {"notes": ["As cut, the slab has an electric field inside, from a polar cut or from charge that passes between its sides, and it wasn't relaxed. Another termination of this face needn't have one. Such a field tilts a slab's levels, and makes its energy depend on its thickness. So its figures are unreliable, and none is given as a value.", "The remaining notes are on the crystal's structure and ground state.", "The crystal lies 25 meV per atom above another structure of this formula, one from Alexandria in space group I-42d.", "At its size, the gap in r²SCAN+rVV10 is typically 20 to 40% too narrow, by our tests, and can be under half the real one."], "on_the_method": {"known_error": "None applies, since it gives no value."}}, "run_times": {"this_property": ["The learned potential PET-OMat, first guess at the structure, which DFT may not use (4 atoms): 11 s on 4 vCPUs (Intel Xeon).", "The learned potential PET-OMat, screening and relaxations of candidate slabs, 5 runs (at most 128 atoms): from 31 s (1 face) to 2.7 min (12 faces) on 16 vCPUs (AMD EPYC), summing to 5.5 min.", "r²SCAN+rVV10 relaxation in a fixed cell, 4 runs (cell with vacuum): from 29 s (28 atoms, 9 k-points, 4 steps) to 73 s (40 atoms, 12 k-points, 6 steps) on 16 vCPUs (AMD EPYC), summing to 3.0 min.", "r²SCAN+rVV10 single point, 19 runs: from 18 s (24 atoms, 15 k-points, cell with vacuum) to 3.5 min (56 atoms, 56 k-points, cell with vacuum) on 16 vCPUs, summing to 20 min.", "r²SCAN+rVV10 single point, 9 runs: from 8 s (4 atoms, 108 k-points) to 86 s (4 atoms, 2,240 k-points) on 4 vCPUs (AMD EPYC), summing to 3.5 min.", "r²SCAN+rVV10 single point with band energies, 2 runs (40 atoms, cell with vacuum): 51 s (9 k-points, bands at 20 k-points) and 79 s (21 k-points, bands at 21 k-points) on 16 vCPUs (AMD EPYC).", "r²SCAN+rVV10 single point with band energies, 2 runs (4 atoms, bands at 1 k-point): 6 s (64 k-points) and 7 s (196 k-points) on 4 vCPUs (AMD EPYC).", "HSE06 single point with band energies (4 atoms, 196 k-points, bands at 1 k-point): 18 s on 16 vCPUs (AMD EPYC).", "HSE06 single point, 2 runs (28 atoms, cell with vacuum): 4.6 min (4 k-points) and 9.3 min (8 k-points) on 16 vCPUs (AMD EPYC).", "Together these used 12 vCPU-hours.", "These runs were for 7 cuts of its faces together."]}}